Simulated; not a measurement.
{"series": "dissociative adsorption, as the site changes (reaction: SnCl₄(g) → SnCl₃* + Cl*; crystal: Si; face: (110); cover of the other sites: H)", "what_changes": "the site", "about": "These values are gathered from the members' own records, and the series may have further members that aren't given here. A pair of members is compared in the methods that have both. The methods disagree on it if two put it in opposite orders, each by more than any stated margin, and it's otherwise too close to tell if one is within that margin. Signs are counted likewise. A percentage is null where the mean size is within the margin. Agreement between methods doesn't show that they're right.", "quantities": [{"quantity": "the largest rise on the whole way from the reactants to the products, any desorption included, in eV", "methods_and_checks": [{"for": ["at two bonded surface atoms (bare Si and bare Si)"], "about": "Plane-wave PAW DFT on slabs in the DFT code, with no zero-point terms. A learned potential proposed the structures, r²SCAN+rVV10 converged them, and any other method is a single point on those. This sort of step missed our check against measurements. Against 3 measured activation energies of hydrides' and HCl's sticking on Si(001) and Ge(001), with zero-point terms added and the lowest of our mechanisms for each, r²SCAN+rVV10 was off by 0.33 eV on average (98% of their mean size), and too low in each. On the same structures the error was 0.26 eV (77%) in HSE06-D3(BJ), 0.21 eV (62%) in rev-vdW-DF2, 0.19 eV (57%) in RPBE. An apparent activation energy of sticking is only a rough measure of the saddle's energy from the gas. RPBE has no dispersion term, so can put a state that dispersion binds, as it does a large adsorbed molecule, far too high. The methods' agreement is therefore also counted without it. A value “on a cluster” is a hybrid's on the slab, corrected to the named method on a cluster that is cut from it, and so isn't independent of that hybrid's."}, {"for": ["at two top atoms that face each other across a trough (bare Si and bare Si)"], "about": "Plane-wave PAW DFT on slabs in the DFT code, with no zero-point terms. A learned potential proposed the structures, r²SCAN+rVV10 converged them, and any other method is a single point on those. This sort of step missed our check against measurements. Against 3 measured activation energies of hydrides' and HCl's sticking on Si(001) and Ge(001), with zero-point terms added and the lowest of our mechanisms for each, r²SCAN+rVV10 was off by 0.33 eV on average (98% of their mean size), and too low in each. On the same structures the error was 0.26 eV (77%) in HSE06-D3(BJ), 0.21 eV (62%) in rev-vdW-DF2, 0.19 eV (57%) in RPBE. An apparent activation energy of sticking is only a rough measure of the saddle's energy from the gas. RPBE has no dispersion term, so can put a state that dispersion binds, as it does a large adsorbed molecule, far too high. The methods' agreement is therefore also counted without it."}], "members": [{"member": "at two bonded surface atoms (bare Si and bare Si)", "note": "No saddle was found.", "r²SCAN+rVV10": 0.0}, {"member": "at two top atoms that face each other across a trough (bare Si and bare Si)", "note": "No saddle was found.", "r²SCAN+rVV10": 0.0}]}, {"quantity": "the reaction energy, in eV", "methods_and_checks": [{"for": ["at two bonded surface atoms (bare Si and bare Si)"], "about": "Plane-wave PAW DFT on slabs in the DFT code, with no zero-point terms. A learned potential proposed the structures, r²SCAN+rVV10 converged them, and any other method is a single point on those. This sort of step missed our check against measurements. Against 3 measured activation energies of hydrides' and HCl's sticking on Si(001) and Ge(001), with zero-point terms added and the lowest of our mechanisms for each, r²SCAN+rVV10 was off by 0.33 eV on average (98% of their mean size), and too low in each. On the same structures the error was 0.26 eV (77%) in HSE06-D3(BJ), 0.21 eV (62%) in rev-vdW-DF2, 0.19 eV (57%) in RPBE. An apparent activation energy of sticking is only a rough measure of the saddle's energy from the gas. RPBE has no dispersion term, so can put a state that dispersion binds, as it does a large adsorbed molecule, far too high. The methods' agreement is therefore also counted without it. A value “on a cluster” is a hybrid's on the slab, corrected to the named method on a cluster that is cut from it, and so isn't independent of that hybrid's."}, {"for": ["at two top atoms that face each other across a trough (bare Si and bare Si)"], "about": "Plane-wave PAW DFT on slabs in the DFT code, with no zero-point terms. A learned potential proposed the structures, r²SCAN+rVV10 converged them, and any other method is a single point on those. This sort of step missed our check against measurements. Against 3 measured activation energies of hydrides' and HCl's sticking on Si(001) and Ge(001), with zero-point terms added and the lowest of our mechanisms for each, r²SCAN+rVV10 was off by 0.33 eV on average (98% of their mean size), and too low in each. On the same structures the error was 0.26 eV (77%) in HSE06-D3(BJ), 0.21 eV (62%) in rev-vdW-DF2, 0.19 eV (57%) in RPBE. An apparent activation energy of sticking is only a rough measure of the saddle's energy from the gas. RPBE has no dispersion term, so can put a state that dispersion binds, as it does a large adsorbed molecule, far too high. The methods' agreement is therefore also counted without it."}], "members": [{"member": "at two bonded surface atoms (bare Si and bare Si)", "r²SCAN+rVV10": -3.17, "CCSD(T) on a cluster": -3.26, "HSE06-D3(BJ)": -3.38, "rev-vdW-DF2": -2.99, "RPBE": -1.89, "ωB97M-V on a cluster": -3.31}, {"member": "at two top atoms that face each other across a trough (bare Si and bare Si)", "r²SCAN+rVV10": -3.12, "HSE06-D3(BJ)": -3.38, "rev-vdW-DF2": -3.15, "RPBE": -2.04, "ωB97M-V": -3.56}], "agreement": {"margin": 0.03, "all methods but CCSD(T) on a cluster and RPBE and ωB97M-V on a cluster": {"on_each_member's_sign": {"agree": 2, "disagree": 0}, "on_each_pair's_order": {"agree": 0, "disagree": 1}}, "all methods": {"on_each_member's_sign": {"agree": 2, "disagree": 0}, "on_each_pair's_order": {"agree": 0, "disagree": 1}}, "HSE06-D3(BJ) against r²SCAN+rVV10": {"on_each_member's_sign": {"agree": 2, "disagree": 0}, "on_each_pair's_order": {"agree": 0, "disagree": 0, "too_close_to_tell": 1}, "mean_difference": -0.235, "mean_absolute_difference_as_percent_of_the_mean_size": 7.5, "mean_absolute_difference_in_changes_between_members_as_percent_of_their_mean_size": 100.0}, "rev-vdW-DF2 against r²SCAN+rVV10": {"on_each_member's_sign": {"agree": 2, "disagree": 0}, "on_each_pair's_order": {"agree": 0, "disagree": 1}, "mean_difference": 0.075, "mean_absolute_difference_as_percent_of_the_mean_size": 3.3, "mean_absolute_difference_in_changes_between_members_as_percent_of_their_mean_size": 420.0}, "RPBE against r²SCAN+rVV10": {"on_each_member's_sign": {"agree": 2, "disagree": 0}, "on_each_pair's_order": {"agree": 0, "disagree": 1}, "mean_difference": 1.18, "mean_absolute_difference_as_percent_of_the_mean_size": 37.5, "mean_absolute_difference_in_changes_between_members_as_percent_of_their_mean_size": 400.0}}}]}